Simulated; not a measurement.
{"formula": "K2BeO2", "space_group": "P2_1/c", "property": "orbital make-up of the electronic states", "method": {"name": "r²SCAN, with Löwdin's projections of the states", "program": "our DFT code", "known_error": "In our tests on 61 crystals, our DFT code and VASP agreed within 0.05 eV on a centre and 1 point on a share nine times in ten, but another choice of orbitals often changes a share by 10 to 60% of itself, and typically moves a centre by 0.1 eV, or by 0.3 for an early metal's d and 0.7 for a metal's p."}, "notes": ["Our DFT code projects the states on free atoms' orbitals, made orthogonal by Löwdin's method, and our own script averages over energy, so counts and shares are approximate.", "A shell's centre is the mean energy of the middle 80% of its filled states, over all its element's atoms, and its marks are the means around their 10% and 90% points. Its count includes its share of the bonds, so a formally empty shell has one too.", "What a shell has below the lowest energy that is counted, as in the 2s bands of N, O and F, is left out, so its count can be short.", "Energies are from the valence-band top, and states are counted down to −12 eV, or −17 for K 3p. A shell may have gaps between its marks, so its centre is a mean and needn't be a level. Weight in a distant band can pull a mark far out, and the centre too.", "The shares of the highest filled and the lowest empty state are means over any states that are degenerate with them. Those within 0.3 eV can differ, since a flatter band nearby can outweigh that state.", "The remaining notes are on the crystal's structure and ground state.", "The gap in r²SCAN is typically 20 to 30% too narrow, by our tests."], "caution": "Some of these results are doubtful; see the notes after them.", "structure": {"cell": {"a": 7.078, "b": 5.706, "c": 10.61, "beta": 132.14}, "sites": [["K", "4e", 0.1607, 0.0624, 0.2573], ["K", "4e", 0.2504, 0.6603, 0.1107], ["Be", "4e", 0.3998, 0.084, 0.0243], ["O", "4e", 0.2499, 0.2029, 0.058], ["O", "4e", 0.3265, 0.6392, 0.4088]], "relaxed_in": "r²SCAN", "starting_structure": "a calculated one from the Materials Project"}, "values": {"filled_shells": {"K 3p": {"electrons_per_atom": 5.9, "centre_eV": -12.81, "lower_mark_eV": -13.2, "upper_mark_eV": -12.5}, "O 2p": {"electrons_per_atom": 5.2, "centre_eV": -1.53, "lower_mark_eV": -3.3, "upper_mark_eV": -0.3}}, "shares_within_0.3_eV_of_the_valence_band_top_percent": {"O 2p": 96, "the rest": 4}, "shares_within_0.3_eV_of_the_conduction_band_bottom_percent": {"O 2p": 2, "the rest": 98}, "shares_of_the_highest_filled_state_percent": {"O 2p": 96, "the rest": 4}, "shares_of_the_lowest_empty_state_percent": {"the rest": 100}}, "ground_state": {"method": "r²SCAN", "program": "our DFT code", "energy_above_hull_meV_per_atom": 1, "magnetic_order": "none"}, "notes_on_the_results": {"notes": ["The highest energy at which K 3p holds most of the states is −12.42 eV, and the next band begins 8.55 eV above that.", "The rest of the states lies in shells that aren't named, such as most elements' outer s, or in no orbital, as between the atoms. At the conduction-band bottom it is so large that the named shells are a poor description. Most metals' empty p shells aren't projected on, so their neighbours' counts and shares take in part of that weight.", "The remaining notes are on the crystal's structure and ground state.", "Learned potentials relaxed some other structures of this formula and put them higher, and DFT didn't calculate them, so one may still be lower."]}, "run_times": {"this_property": ["Our DFT code, r²SCAN single point with density of states (20 atoms, 80 k-points, 560-point k-mesh for the density of states): 35 s on 16 vCPUs (AMD EPYC)."]}}